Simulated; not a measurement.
{"material": "amorphous P₁₂Ge₁₁As₉Se₆₈", "family": "selector and phase-change alloys", "design": {"base": "Se", "second": "As", "second_percent": 9, "third": "Ge", "third_percent": 11, "fourth": "P", "fourth_percent": 12}, "nominal_atomic_percent": {"As": 9.0, "Ge": 11.0, "P": 12.0, "Se": 68.0}, "method": "One cell of this glass, which learned potentials quenched from the melt and DFT then relaxed. One cell's values scatter about the glass's. The melts were cooled under a load, which was chosen to bring six trial glasses near their measured densities. So fast a quench leaves more disorder than a real glass has, and the composition may really crystallise or unmix. VASP then calculated the cells in r²SCAN+rVV10 at one k-point, without spin. A cell counts as relaxed if no force is over 0.15 eV/Å. A learned potential proposes how the ions follow a strain or a field, and directions in which it slides are pinned. That can leave one cell's modulus a fifth too high. The moduli are Voigt's averages, an upper bound. Neighbours are counted within 0.4 Å of the sum of their covalent radii but not across four-membered rings, and their means are over the atoms. The mean bond length averages each kind of bond's median. The formation energy is from the elements' crystals and molecules, whose runs had their own cutoff and k-meshes, with no correction. The electrons' responses are plain r²SCAN's. The spectrum is of independent electrons on a finer mesh, with the empty bands raised by HSE06's shift. Tauc's line is fitted where α is 100,000 to 400,000 per cm. The index is at 1550 nm, from that spectrum alone. The index leaves out the defects' absorption, below the Tauc gap or under 0.25 eV in r²SCAN. A nearly gapless cell's index can be a fifth from the others'.", "check_against_measurements": {"summary": "Against measurements on chalcogenide films and glasses, this method's mean error, and its root-mean-square error in a change, were: density 3% low and 4% (32 cases, and 1 with no value); Young's modulus 14% low and 20% (32 cases); index 7% high and 11% (18 cases); dielectric constant κ 4% high and 24% (8 cases, and 2 with no value); Tauc gap 22% low and 29% (27 cases). Over amorphous materials of all sorts, they were 1% high and 2% for 50 bond lengths, and 1% high and 13% for 53 coordination numbers. Between like materials the Tauc gap did no better than predicting no change. There were too few cases to judge dielectric constant κ. No formation energy or thermal conductivity was compared.", "properties": {"density": {"bar": "met", "least_change_taken_as_resolved": "10%"}, "Young's modulus": {"bar": "missed, with an error in a change of 20%, against a bar of 13% and 44% for predicting no change", "least_change_taken_as_resolved": "22%"}, "refractive index": {"bar": "missed, with an error in a change of 11%, against a bar of 3.5% and 22% for predicting no change", "least_change_taken_as_resolved": "13%"}, "mean bond length": {"bar": "missed, with an error in a change of 2.7% among films, against a bar of 2% and 22% for predicting no change", "least_change_taken_as_resolved": "4%"}, "mean coordination number": {"bar": "missed, with an error in a change of 13% (15% among films), against a bar of 10% and 69% for predicting no change", "least_change_taken_as_resolved": "17%"}}, "failed": {"Tauc gap, between like materials": "an error in a change of 29%, against a bar of 9% and 24% for predicting no change"}}, "atoms_in_the_cell": {"As": 9, "Ge": 11, "P": 11, "Se": 66}, "density_g_per_cm3": 3.99, "mean_coordination": 2.433, "mean_bond_length_angstrom": 2.359, "formation_energy_ev_per_atom": -0.062, "failures": ["It gave no elastic constants. They came out unstable, which this method's noise can cause."], "structure_from_the_learned_potential": {"cubic_cell_side_angstrom": 14.343, "positions_angstrom": {"As": [[5.124, 12.503, 4.543], [5.776, 13.988, 8.28], [1.607, 5.851, 7.505], [3.995, 9.634, 10.106], [6.084, 3.482, 8.592], [10.809, 13.344, 4.314], [0.057, 9.376, 13.559], [0.535, 11.827, 5.223], [1.105, 6.443, 0.207]], "Ge": [[12.946, 0.347, 11.004], [5.183, 9.158, 2.787], [7.812, 5.405, 10.798], [4.985, 12.686, 11.294], [12.356, 3.732, 10.669], [13.638, 1.83, 2.298], [2.722, 2.617, 2.793], [10.654, 9.837, 4.043], [5.356, 0.005, 1.938], [6.144, 7.069, 0.735], [14.123, 13.083, 14.29]], "P": [[2.609, 9.056, 5.168], [10.906, 11.646, 1.24], [13.461, 10.006, 5.82], [11.391, 2.915, 4.461], [9.737, 5.679, 3.285], [7.29, 10.756, 9.237], [3.689, 3.642, 6.051], [9.339, 10.235, 0.532], [14.206, 11.983, 8.747], [8.653, 8.003, 12.738], [5.084, 4.807, 12.193]], "Se": [[6.804, 14.163, 3.782], [6.761, 11.074, 11.411], [1.926, 8.833, 9.155], [9.184, 6.833, 5.21], [6.935, 1.58, 7.345], [14.119, 13.333, 6.863], [2.193, 6.534, 9.714], [0.124, 5.878, 12.431], [10.616, 8.952, 13.476], [7.86, 12.744, 8.315], [9.776, 6.59, 11.319], [7.031, 3.599, 12.152], [3.874, 12.557, 2.466], [4.384, 12.862, 13.547], [13.08, 10.09, 8.046], [8.452, 3.913, 3.897], [10.192, 2.694, 10.568], [4.302, 1.521, 5.571], [13.726, 2.085, 9.591], [11.648, 1.527, 1.048], [14.269, 13.865, 2.188], [2.591, 11.035, 6.255], [13.55, 5.324, 7.477], [12.53, 5.817, 9.504], [0.398, 0.257, 12.578], [12.408, 10.75, 2.643], [8.16, 4.697, 8.575], [10.258, 3.41, 0.654], [8.988, 9.532, 9.13], [3.428, 3.738, 11.501], [2.78, 9.343, 2.942], [0.453, 8.262, 5.262], [12.309, 12.719, 9.827], [13.854, 8.006, 1.14], [2.964, 4.619, 4.177], [1.006, 3.108, 1.236], [10.85, 0.989, 7.137], [5.802, 6.67, 11.058], [4.031, 7.755, 6.004], [5.633, 9.379, 0.446], [6.479, 13.729, 14.297], [8.228, 2.986, 1.704], [9.481, 13.057, 2.232], [11.228, 7.994, 5.415], [8.294, 6.42, 0.026], [4.49, 5.517, 14.257], [9.258, 0.428, 5.49], [11.907, 4.998, 3.779], [5.48, 9.887, 8.156], [1.271, 11.257, 0.141], [10.966, 3.277, 6.681], [5.615, 0.476, 10.532], [9.043, 9.053, 2.442], [2.296, 0.957, 4.439], [3.043, 11.851, 10.251], [5.507, 4.793, 6.606], [9.974, 11.492, 5.562], [12.892, 4.136, 12.948], [10.832, 0.92, 11.981], [11.896, 12.29, 13.674], [2.231, 3.485, 7.709], [2.162, 8.213, 13.281], [13.583, 2.214, 4.644], [4.666, 2.238, 1.487], [5.849, 6.9, 3.079], [6.382, 10.471, 4.353]]}}, "structure_relaxed_by_dft": {"cubic_cell_side_angstrom": 14.3, "positions_angstrom": {"As": [[5.269, 12.371, 4.746], [5.802, 14.05, 8.411], [1.669, 5.854, 7.563], [4.098, 9.653, 10.142], [6.08, 3.577, 8.463], [10.963, 13.068, 4.311], [14.252, 9.31, 13.538], [0.634, 11.691, 5.173], [1.008, 6.312, 14.121]], "Ge": [[12.774, 0.406, 10.815], [5.26, 9.122, 2.795], [7.739, 5.524, 10.706], [4.994, 12.715, 11.438], [12.171, 3.754, 10.409], [13.443, 1.805, 2.168], [2.51, 2.582, 2.874], [10.804, 9.606, 4.123], [5.322, 0.006, 2.179], [6.228, 7.038, 0.745], [13.819, 13.081, 14.003]], "P": [[2.751, 8.969, 5.235], [11.113, 11.642, 1.144], [13.516, 9.786, 5.582], [11.153, 2.88, 4.319], [9.51, 5.692, 3.302], [7.404, 10.813, 9.375], [3.683, 3.635, 6.007], [9.509, 10.241, 0.528], [14.089, 11.896, 8.782], [8.737, 8.047, 12.703], [5.019, 4.871, 12.175]], "Se": [[6.816, 14.164, 3.987], [6.82, 11.15, 11.535], [2.04, 8.958, 9.072], [9.071, 6.726, 5.334], [7.094, 1.607, 7.512], [13.957, 13.15, 6.73], [1.898, 6.712, 9.785], [13.834, 6.062, 12.21], [10.724, 8.943, 13.38], [7.886, 12.778, 8.383], [9.756, 6.608, 11.234], [6.977, 3.68, 12.005], [3.793, 12.616, 2.816], [4.347, 12.727, 13.709], [13.276, 9.927, 8.307], [8.288, 3.835, 3.811], [10.005, 2.739, 10.308], [4.161, 1.476, 5.506], [13.581, 2.126, 9.369], [11.502, 1.599, 0.827], [14.045, 13.8, 1.978], [2.675, 10.941, 6.329], [13.641, 5.047, 7.345], [12.336, 5.785, 9.121], [0.294, 0.303, 12.366], [12.893, 10.302, 3.273], [8.094, 4.918, 8.458], [10.117, 3.492, 0.497], [9.165, 9.698, 9.316], [3.308, 3.84, 11.57], [2.874, 9.29, 3.01], [0.658, 8.053, 5.379], [12.143, 12.732, 9.681], [14.028, 7.855, 1.2], [2.786, 4.63, 4.226], [0.884, 3.151, 1.233], [10.986, 1.037, 7.132], [5.714, 6.748, 11.028], [4.234, 7.712, 6.026], [5.628, 9.311, 0.431], [6.425, 13.594, 0.203], [8.1, 3.008, 1.564], [9.613, 12.946, 2.242], [11.157, 7.799, 5.643], [8.374, 6.431, 14.295], [4.564, 5.483, 14.282], [9.464, 0.253, 5.517], [11.694, 4.968, 3.613], [5.664, 9.86, 8.264], [1.032, 11.268, 0.113], [10.807, 3.326, 6.532], [5.647, 0.558, 10.68], [9.292, 8.933, 2.408], [2.018, 1.033, 4.634], [3.156, 11.889, 10.214], [5.602, 4.697, 6.35], [9.978, 11.291, 5.56], [12.709, 4.029, 12.738], [10.692, 1.071, 11.842], [11.592, 12.491, 13.367], [2.467, 3.524, 7.846], [2.045, 8.2, 13.02], [13.357, 2.171, 4.511], [4.491, 2.164, 1.613], [5.917, 6.852, 3.093], [6.636, 10.467, 4.16]]}}, "run_times": ["melt and quench on a learned NEP in LAMMPS, and an anneal on PET-MAD-S 1.6, 6 runs (97 to 103 atoms): 774 to 1,744 s each on 4 vCPUs (AMD EPYC, Intel Xeon).", "r²SCAN+rVV10 relaxation in VASP, 6 runs (97 to 103 atoms): 474 to 2,088 s each on 16 vCPUs (AMD EPYC, Intel Xeon).", "r²SCAN response to a field in VASP, 4 runs (97 to 103 atoms): 1,070 to 3,954 s each on 16 vCPUs (AMD EPYC, Intel Xeon).", "r²SCAN+rVV10 force constants in VASP, 4 runs (97 to 103 atoms): 404 to 796 s each on 16 vCPUs (AMD EPYC, Intel Xeon).", "r²SCAN+rVV10 elastic constants in VASP, 5 runs (97 to 103 atoms): 870 to 2,036 s each on 16 vCPUs (AMD EPYC, Intel Xeon).", "HSE06 levels in VASP, 4 runs (97 to 103 atoms): 220 to 453 s each on 16 vCPUs (AMD EPYC, Intel Xeon).", "r²SCAN optical spectrum in VASP, 4 runs (97 to 103 atoms): 586 to 814 s each on 16 vCPUs (AMD EPYC).", "r²SCAN+rVV10 elastic constants in VASP, with no result: 1,076 s on 16 vCPUs (AMD EPYC)."]}